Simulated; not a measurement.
{"formula": "BaLaNiNbO6", "space_group": "P1", "property": "dielectric response", "method": {"name": "r²SCAN+U (U = 2.4 eV on Ni) finite displacements for the vibrations and the Born charges, by forces and Berry phases, and HSE06 perturbation theory for the electronic permittivity, at 0 K, in its magnetic order", "program": "dft", "known_error": "In our tests of this method on magnetic insulators in which HSE06 gave a value, most of them with a U, the electronic permittivity was typically 5% from the measured one (12 crystals, whose mean errors reached 10%), and the static one typically 7% (15, many measured at room temperature, whose mean errors reached 21%)."}, "notes": ["The indices and the reflectance, at normal incidence, hold well below the gap and above the vibrations, and the polarisability is by Clausius and Mossotti's relation. A single permittivity is a mean over directions, and the single index and the reflectance follow from the mean electronic permittivity. The principal indices are listed lowest first, and the birefringence is their spread.", "Tensors have x along a and y in the plane of a and b, and a Born tensor is that of the atom at its site's listed position, with a row for each direction of the field. An element's sites are numbered in the structure's order.", "The listed frequencies are harmonic, at Γ and transverse, with each degenerate set given once. Stability away from Γ wasn't calculated.", "The static permittivity is for a cell that keeps its shape, so it leaves out any part from a piezoelectric strain.", "The remaining notes are on the crystal's structure and ground state.", "In our tests on oxides of divalent Mn or Ni, the gap in r²SCAN with a U was mostly too narrow, by up to 1.8 eV.", "r²SCAN+U can choose the wrong magnetic order, or give one to a crystal that really has none."], "caution": "Some of these results are doubtful; see the notes after them.", "values": {"static_permittivity": 31.5, "electronic_permittivity": 4.68, "ionic_permittivity": 26.8, "refractive_index": 2.16, "principal_refractive_indices": [2.15, 2.158, 2.185], "birefringence": 0.035, "reflectance_below_the_gap": 0.135, "electronic_polarisability_Å3_per_formula_unit": 17.2, "static_permittivity_tensor": [[34.7, 0.8, -8.3], [0.8, 30.3, -0.7], [-8.3, -0.7, 29.4]], "electronic_permittivity_tensor": [[4.65, 0, -0.02], [0, 4.65, -0.06], [-0.02, -0.06, 4.75]], "born_charges_e": [{"site": "Ba", "mean": 2.76, "tensor": [[2.7, -0.07, 0.09], [0.01, 2.68, -0.01], [0.04, -0.05, 2.9]]}, {"site": "La", "mean": 4.37, "tensor": [[4.25, -0.25, 0.05], [0.21, 4.24, -0.11], [-0.11, -0.26, 4.61]]}, {"site": "Ni", "mean": 2.47, "tensor": [[2.46, 0.1, 0.01], [-0.1, 2.46, -0.02], [0.07, 0.04, 2.47]]}, {"site": "Nb", "mean": 6.49, "tensor": [[6.52, 0.25, -0.2], [-0.2, 6.53, -0.27], [-0.02, -0.09, 6.43]]}, {"site": "O1", "mean": -2.66, "tensor": [[-2.26, -0.04, 0.23], [0.04, -1.87, 0.08], [0.31, 0.07, -3.84]]}, {"site": "O2", "mean": -2.7, "tensor": [[-2.55, 0.95, 0.03], [0.89, -3.39, -0.34], [-0.04, -0.3, -2.15]]}, {"site": "O3", "mean": -2.69, "tensor": [[-2.53, 0.8, 0.07], [0.82, -3.31, 0.38], [0.08, 0.28, -2.23]]}, {"site": "O4", "mean": -2.66, "tensor": [[-1.89, -0.06, 0.14], [0.06, -2.24, 0.23], [0.08, 0.31, -3.84]]}, {"site": "O5", "mean": -2.66, "tensor": [[-3.29, -0.93, 0.15], [-0.96, -2.54, 0], [0.08, -0.06, -2.13]]}, {"site": "O6", "mean": -2.73, "tensor": [[-3.42, -0.75, -0.56], [-0.77, -2.56, 0.05], [-0.49, 0.07, -2.22]]}], "infrared_active_frequencies_cm-1": [76, 83, 108, 123, 139, 146, 148, 163, 239, 244, 247, 251, 266, 268, 310, 318, 322, 331, 400, 412, 418, 513, 518, 535, 549, 555, 759], "permittivity_that_each_adds": [5.46, 1.01, 2.87, 1.27, 0.74, 1.32, 1.44, 1.25, 0.58, 1.53, 1.21, 1.22, 0.09, 0.29, 1.42, 1.45, 1.99, 0.23, 0.0, 0.01, 0.02, 0.16, 0.19, 0.32, 0.3, 0.39, 0.0], "other_optical_frequencies_cm-1": [], "highest_polar_longitudinal_frequency_cm-1": 762}, "structure": {"cell": {"a": 5.667, "b": 5.668, "c": 5.694, "alpha": 119.7, "beta": 119.65, "gamma": 90.23}, "sites": [["Ba", "1a", 0, 0, 0], ["La", "1a", 0.4906, 0.5101, 0.9978], ["Ni", "1a", 0.7501, 0.2487, 0.4991], ["Nb", "1a", 0.2512, 0.7495, 0.4993], ["O", "1a", 0.0402, 0.5143, 0.0107], ["O", "1a", 0.066, 0.0486, 0.5304], ["O", "1a", 0.4665, 0.4753, 0.5333], ["O", "1a", 0.4795, 0.9612, 0.9874], ["O", "1a", 0.5354, 0.9542, 0.503], ["O", "1a", 0.9249, 0.5177, 0.4293]], "relaxed_in": "r²SCAN+U (U = 2.4 eV on Ni)", "starting_structure": "a calculated one from the Alexandria database"}, "ground_state": {"method": "r²SCAN+U", "program": "dft", "energy_above_hull_meV_per_atom": 30, "magnetic_order": "antiferromagnetic"}, "notes_on_the_results": {"notes": ["Those differ slightly, which adds to the error of any difference between the runs, and can by itself fail a check.", "Perturbation theory here doesn't take r²SCAN with spin, so the electronic permittivity is HSE06's, on the same structure. The field's k-mesh was a little too coarse. So HSE06's response is corrected by half of the change that PBEsol+U shows from that mesh to a converged one, since HSE06's electronic permittivity changed by about that share in our tests. Uncorrected, the mean electronic permittivity is 4.63.", "Of the 26.8 that the ions add to the mean permittivity, 5.46 comes from the vibration at 76 cm⁻¹ (kinetic energy 77% O and 19% La) and 2.87 from that at 108 cm⁻¹ (72% La and 11% O). The polar vibrations' mean frequency, weighted by what each adds and taken over inverse squares, is 123 cm⁻¹.", "The lowest optical vibration's kinetic energy is 77% O and 19% La, and the highest one's 100% O.", "For comparison, the crystal was relaxed again and calculated wholly in PBEsol, with a U of 6.2 eV on Ni. Its volume there is 1.6% smaller. Its gap on the k-mesh is then 3.41 eV. That gives a mean electronic permittivity of 5.40 and a static one of 30.2, with the lowest vibration at 85 cm⁻¹. That relaxation, and any run in PBEsol with phonons or Berry phases, count in this record's times, but not in its values."]}, "run_times": {"this_property": ["r²SCAN+U finite-difference Γ-point phonons with their ground state (20 atoms, 32 k-points, spin-polarised): 76 min on 16 vCPUs (Intel Xeon).", "r²SCAN+U single point with Berry-phase polarisation, 61 runs (20 atoms, 48 k-points, spin-polarised): 13 to 51 s each on 16 vCPUs, summing to 23 min.", "HSE06 single point (20 atoms, 12 k-points, spin-polarised): 22 s on 16 vCPUs (AMD EPYC).", "HSE06 DFPT permittivity and Born charges with their ground state (20 atoms, 12 k-points, spin-polarised): 15 min on 16 vCPUs (AMD EPYC).", "PBEsol+U single point (20 atoms, 32 k-points, spin-polarised): 15 s on 4 vCPUs (AMD EPYC).", "PBEsol+U single point, 2 runs (20 atoms, 168 k-points, spin-polarised): 25 to 43 s each on 16 vCPUs.", "PBEsol+U single point with band energies, 6 runs (20 atoms, 168 k-points, spin-polarised): from 24 s (bands at 30 k-points) to 60 s (bands at 45 k-points) on 16 vCPUs, summing to 4.4 min.", "PBEsol+U DFPT permittivity and Born charges with their ground state (20 atoms, 12 k-points, spin-polarised): 92 s on 16 vCPUs (Intel Xeon).", "PBEsol+U DFPT permittivity and Born charges with their ground state (20 atoms, 32 k-points, further k-points of its own for the field's response, spin-polarised): 58 s on 16 vCPUs (AMD EPYC).", "PBEsol+U relaxation (20 atoms, 32 k-points, spin-polarised, 6 steps): 13 s on 16 vCPUs (AMD EPYC).", "PBEsol+U DFPT Γ-point phonons, permittivity and Born charges with their ground state (20 atoms, 32 k-points, further k-points of its own for the field's response, spin-polarised): 3.3 min on 16 vCPUs (Intel Xeon).", "Together these used 33 vCPU-hours."]}}